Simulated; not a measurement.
{"formula": "CsAlSbH", "space_group": "R3m", "property": "refractive index and optical absorption", "method": {"name": "r²SCAN+rVV10 by independent particles, moved to HSE06's gap, without excitons, local fields, phonons or spin–orbit coupling", "program": "dft", "known_error": "In our tests on 54 crystals with direct gaps over 1.2 eV, it missed the refractive index measured below the gap by 3% on average, while Abbe numbers were about a quarter too high, and absorption near the edge was often only half the measured."}, "notes": ["If p, d or f levels of Sb form a band edge, spin–orbit coupling mixes them, which can shrink the spread between polarisations.", "The onsets share the error of HSE06's gap. In our tests on 150 semiconductors to which it gave 1 to 4 eV, HSE06 missed the measured gap by 0.3 eV on average, and was up to about 1 eV too narrow in ionic ones.", "Coordinates of k are in the reciprocal axes of the conventional cell.", "The remaining notes are on the crystal's structure and ground state.", "The gap in r²SCAN+rVV10 is typically 20 to 30% too narrow, by our tests.", "With spin–orbit coupling a gap in r²SCAN+rVV10 is usually too narrow, so it needn't be nearer the real one than the gap without."], "caution": "Some of these results are doubtful; see the notes after them.", "structure": {"cell": {"a": 4.415, "c": 20.56}, "sites": [["Cs", "3a", 0, 0, 0], ["Al", "3a", 0, 0, 0.4841], ["Sb", "3a", 0, 0, 0.1935], ["H", "3a", 0, 0, 0.4037]], "relaxed_in": "r²SCAN+rVV10", "starting_structure": "a calculated one from the Alexandria database"}, "values": {"refractive_index_at_long_wavelengths": 2.53, "electronic_permittivity": 6.38, "refractive_index_at_589_nm": 2.86, "refractive_index_at_589_nm_by_polarisation": {"across c": 3.04, "along c": 2.47}, "birefringence_at_long_wavelengths": 0.36, "birefringence_at_589_nm": 0.577, "abbe_number": null, "onset_of_direct_absorption_at_1_per_μm_eV": 2.49, "onset_above_band_gap_eV": 0.09, "onset_of_direct_absorption_at_10_per_μm_eV": 2.99, "direct_absorption_at_589_nm_per_μm": 0, "efficiency_of_an_ideal_solar_cell_0.5_μm_thick_by_direct_absorption_percent": 12.1}, "ground_state": {"method": "r²SCAN+rVV10", "program": "dft", "energy_above_hull_meV_per_atom": 0, "magnetic_order": "none"}, "notes_on_the_results": {"notes": ["Every transition is moved up by 0.27 eV, which makes the least direct gap 2.48 eV, as in HSE06. The band gap in HSE06 is 2.40 eV, and without phonons nothing is absorbed between the two.", "The transition across r²SCAN+rVV10's least direct gap, at the zone-boundary point k = (0, 0, 1.5), is allowed: its Kane energy 2|p|²/m is 9.93 eV, as a mean over polarisations (15 across c and 0.00 along c). That is summed over the 2 transitions within about 0.03 eV of the lowest.", "Some polarisation reaches 1 per μm at 2.48 eV, and at 2.88 eV all of them do, a spread of 0.39 eV. By axis, it is first reached at 2.48 eV across c and 2.88 eV along c.", "Up to 9 eV, the mean ε₂, smoothed by 0.1 eV, has peaks of 16 at 3.6 eV, 11 at 4.3 eV, 8.3 at 5.8 eV and 5.8 at 6.6 eV.", "The mean index rises by 0.4603 from 656 to 486 nm, for an Abbe number of 4.1, which doesn't count, since the crystal absorbs at or near those wavelengths.", "Sunlight (AM1.5G) offers 7.5 mA/cm² above the band gap of 2.40 eV, of which a film 500 nm thick on a mirror, with no reflection at its front, absorbs 6.3 by direct transitions. With only the radiative loss of a perfect absorber with that gap, a film's efficiency would be 12.1%.", "Spin–orbit coupling, which is left out, narrows the least direct gap by 0.20 eV, and may move the onsets by as much."]}, "run_times": {"this_property": ["HSE06 single point with band energies (4 atoms, 108 k-points, bands at 3 k-points): 13 s on 16 vCPUs (Intel Xeon).", "r²SCAN+rVV10 single point with independent-particle optics (4 atoms, 196 k-points, 36 bands, k·p interpolation between the k-points): 32 s on 4 vCPUs (AMD EPYC).", "r²SCAN+rVV10 single point with independent-particle optics (4 atoms, 196 k-points, 1 k-point for the optics, 9 empty bands): 18 s on 4 vCPUs (AMD EPYC).", "Together these used 6.8 vCPU-minutes."]}}